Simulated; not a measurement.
{"formula": "Sr3Pt2Sb4", "space_group": "C2/m", "property": "Mössbauer parameters", "of": {"nucleus": "121Sb"}, "method": {"name": "r²SCAN+rVV10", "program": "dft", "known_error": "In our tests its isomer shifts missed 16 measured ones by 0.5 mm/s on average, and its quadrupole couplings missed 83 measured ones of various elements, three of them Sb's, by 10% in the median."}, "notes": ["The parameters are for atoms at rest. Velocities are for the γ ray of 37.13 keV. The coupling is eQVzz, for the ground level's tabulated quadrupole moment Q of −543 mb (Stone, IAEA, INDC(NDS)-0833, 2021). A site's number counts its element's sites in the structure's order.", "The isomer shift is against InSb, from the density at the nucleus by a straight line that is fitted to the measured shifts of 16 sites. In our tests that line put InSb itself at +0.47 mm/s, and not at zero. How well it ranks similar crystals hasn't been tested.", "Spin–orbit coupling is left out, which can move the gradients at and beside Pt and Sb. In our tests it moved some heavy elements' by next to nothing, and Bi's in Bi₂Se₃ by over half."], "values": {"sites": {"Sb1": {"isomer_shift_mm_per_s": 0.89, "quadrupole_coupling_mm_per_s": -6.43, "Vzz_1e21_V_per_m2": 14.7, "asymmetry": 0.21, "Vzz_axis": "at 84° to its shortest bond (to Pt)"}, "Sb2": {"isomer_shift_mm_per_s": -0.48, "quadrupole_coupling_mm_per_s": 14.25, "Vzz_1e21_V_per_m2": -32.5, "asymmetry": 0.43, "Vzz_axis": "at 78° to its shortest bond (to Pt)"}}, "mean_isomer_shift_mm_per_s": 0.21}, "structure": {"cell": {"a": 11.849, "b": 4.764, "c": 9.341, "beta": 110.99}, "sites": [["Sr", "2a", 0, 0, 0], ["Sr", "4i", 0.379, 0, 0.3183], ["Pt", "4i", 0.3269, 0, 0.6688], ["Sb", "4i", 0.1187, 0, 0.4094], ["Sb", "4i", 0.2833, 0, 0.9269]], "relaxed_in": "r²SCAN+rVV10", "starting_structure": "a calculated one from the Alexandria database"}, "ground_state": {"method": "r²SCAN+rVV10", "program": "dft", "energy_above_hull_meV_per_atom": 97, "magnetic_order": "none"}, "notes_on_the_results": {"notes": ["By Löwdin's projections, Sb1's valence shell holds 1.54 s and 3.55 p electrons, of which the p orbital along the axis of Vzz holds 1.11 electrons, and the two across it 1.22 each on average; Sb2's valence shell holds 1.56 s and 3.48 p electrons, of which the p orbital along the axis of Vzz holds 1.39 electrons, and the two across it 1.04 each on average. These counts move charge from anions to cations, so they compare only between sites with like neighbours, and to about 0.03 electron. In our tests such counts followed large changes of a gradient, but not always those of about 10%. In a few test crystals an s electron was worth about −19 mm/s of shift, and a p electron +1."]}, "run_times": {"this_property": ["r²SCAN+rVV10 single point with electric field gradients, 2 runs (9 atoms): 17 s (810 k-points) and 39 s (1,728 k-points) on 16 vCPUs (AMD EPYC).", "r²SCAN+rVV10 single point (9 atoms, 450 k-points): 23 s on 16 vCPUs (AMD EPYC).", "Together these used 21 vCPU-minutes."]}}